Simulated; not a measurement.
{"formula": "MoAlSi", "space_group": "Fdd2", "property": "relaxed structure and formation energy", "method": {"name": "r²SCAN", "program": "dft", "known_error": "On alloys and other crystals with few anions or none in our tests, it missed measured formation enthalpies by 0.05 eV per atom and volumes by 1.5% on average. Its competing phases and elements may have used any of our builds. Put on one zero, their energies agreed within 0.13 meV per atom in nine of ten, but about one magnetic run in fifty ended in another state."}, "notes": ["A learned potential took the relaxation's first steps, and DFT finished it. No distortion of lower symmetry was looked for, except any that an order of spins or orbitals brings, so the crystal may be unstable against one.", "The hull is built from a list of measured and predicted phases of these elements, in the same method. Most of those were relaxed by a learned potential and then loosely by DFT, which in a few left the potential's cell as it was.", "In our tests the cohesive energies of 22 transition metals missed by 0.4 eV per atom on average, and a compound carries its elements' errors in proportion.", "The states at the Fermi level are averaged over about 0.1 eV.", "The formation energy is relative to bcc Mo, fcc Al and diamond Si."], "structure": {"cell": {"a": 4.744, "b": 8.73, "c": 8.219}, "sites": [["Mo", "8a", 0, 0, 0], ["Al", "8a", 0, 0, 0.3395], ["Si", "8a", 0, 0, 0.6645]], "relaxed_in": "r²SCAN", "before_relaxation": {"source": "a calculated one from the Alexandria database", "space_group": "Fdd2", "cell": {"a": 4.771, "b": 8.768, "c": 8.262}, "sites": [["Mo", "8a", 0, 0, 0], ["Al", "8a", 0, 0, 0.3395], ["Si", "8a", 0, 0, 0.665]]}}, "values": {"formation_energy_eV_per_atom": -0.392, "energy_above_hull_meV_per_atom": 29, "cohesive_energy_eV_per_atom": 5.02, "band_gap_eV": 0.0, "states_at_fermi_level_per_eV_per_atom": 0.54, "unenhanced_sommerfeld_coefficient_mJ_per_K2_per_mol_of_atoms": 1.26, "density_g_per_cm3": 5.89, "volume_Å3_per_atom": 14.18, "magnetic_order": "none", "dimensions_of_bonding": 3, "is_polar": true, "nearest_neighbours_Å": {"Al–Si": 2.56, "Mo–Si": 2.58}, "neighbours": {"Mo": "5 Si (2 at 2.58, 2 at 2.73 and 1 at 2.76 Å), 5 Al (2 at 2.59, 2 at 2.71 and 1 at 2.79 Å) and 4 Mo at 3.22 Å", "Al": "5 Si (2 at 2.56, 1 at 2.67 and 2 at 2.77 Å) and 5 Mo (2 at 2.59, 2 at 2.71 and 1 at 2.79 Å)", "Si": "5 Al (2 at 2.56, 1 at 2.67 and 2 at 2.77 Å) and 5 Mo (2 at 2.58, 2 at 2.73 and 1 at 2.76 Å)"}, "shortest_distances_of_other_pairs_Å": {"Al–Al": 3.22, "Si–Si": 3.22}, "lowest_mixture_of_other_formulas": [{"formula": "Mo2AlSi3", "space_group": "P1", "share_of_atoms": 0.617, "formation_energy_eV_per_atom": -0.449, "structure_is_by_analogy": true}, {"formula": "Mo3Al8", "space_group": "C2/m", "share_of_atoms": 0.317, "formation_energy_eV_per_atom": -0.372, "structure_is_from": "the Materials Project"}, {"formula": "Mo5Si3", "space_group": "I4/mcm", "share_of_atoms": 0.066, "formation_energy_eV_per_atom": -0.399, "structure_is_from": "the Materials Project"}], "energy_above_that_mixture_meV_per_atom": 29}, "notes_on_the_results": {"notes": ["Another structure of this formula, one from the Materials Project in space group P3_212, lies 12 meV per atom below the crystal. That structure has a formation energy of −0.405 eV per atom and 14.2 Å³ per atom, and is listed with 9 atoms in its primitive cell. On its own mesh of k-points, that structure's gap is zero in r²SCAN.", "No lower state came from starting with parallel or opposed spins."]}, "run_times": {"relaxation_and_ground_state": ["The learned potential PET-MAD, first guess at the structure, which DFT may not use (6 atoms): 12 s on 4 vCPUs (Intel Xeon).", "r²SCAN single point, 7 runs (6 atoms): from 7 s (360 k-points, light settings) to 15 s (1,215 k-points) on 4 vCPUs (AMD EPYC), summing to 76 s.", "r²SCAN single point, 4 runs (12 atoms, 180 k-points, spin-polarised, light settings): 6 to 9 s each on 16 vCPUs, summing to 32 s.", "r²SCAN relaxation (6 atoms, 432 k-points, 7 steps): 21 s on 4 vCPUs (AMD EPYC).", "r²SCAN single point with band energies (6 atoms, 500 k-points, bands at 428 k-points): 8 s on 16 vCPUs (AMD EPYC).", "Together these used 18 vCPU-minutes."]}}